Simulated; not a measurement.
{"formula": "LiCaBr3", "space_group": "P2_1/m", "property": "relaxed structure and formation energy", "method": {"name": "r²SCAN+rVV10", "program": "dft"}, "notes": ["The hull is built from a list of measured and predicted phases of these elements, in the same method. Most of those were relaxed by a learned potential and then loosely by DFT, which in a few left the potential's cell as it was.", "A label such as Br1 counts that element's sites, in the structure's order.", "The formation energy is relative to bcc Li, fcc Ca and solid Br₂.", "The gap of a halide in r²SCAN+rVV10 is typically 25 to 35% too narrow, by our tests."], "caution": "Some of these results are doubtful; see the notes after them.", "values": {"formation_energy_eV_per_atom": -2.059, "energy_above_hull_meV_per_atom": 15, "cohesive_energy_eV_per_atom": 3.71, "band_gap_eV": 5.2, "gap_is_direct": true, "least_direct_gap_eV": 5.2, "density_g_per_cm3": 3.29, "volume_Å3_per_atom": 28.93, "magnetic_order": "none", "dimensions_of_bonding": 3, "is_polar": false, "nearest_neighbours_Å": {"Li–Br": 2.49, "Ca–Br": 2.87}, "neighbours": {"Li": "4 Br (1 at 2.49, 2 at 2.53 and 1 at 2.60 Å) [LiBr₄ tetrahedron, angles 97 to 131°]", "Ca": "6 Br (2 at 2.87, 1 at 2.89 and 3 at 2.90 Å) [CaBr₆ octahedron, angles 85 to 96°]", "Br1": "3 Li (2 at 2.53 and 1 at 2.60 Å) and 1 Ca at 2.89 Å", "Br2": "1 Li at 2.49 Å and 2 Ca at 2.87 Å", "Br3": "3 Ca at 2.90 Å"}, "shortest_distances_of_other_pairs_Å": {"Li–Li": 3.4}, "lowest_mixture_of_other_formulas": [{"formula": "CaBr2", "space_group": "R-3m", "share_of_atoms": 0.6, "formation_energy_eV_per_atom": -2.298, "structure_is_from": "Alexandria"}, {"formula": "LiBr", "space_group": "Fm-3m", "share_of_atoms": 0.4, "formation_energy_eV_per_atom": -1.736, "structure_is_from": "the Materials Project"}], "energy_above_that_mixture_meV_per_atom": 15}, "structure": {"cell": {"a": 6.818, "b": 4.261, "c": 9.981, "beta": 93.91}, "sites": [["Li", "2e", 0.147, 0.25, 0.4194], ["Ca", "2e", 0.3876, 0.25, 0.8286], ["Br", "2e", 0.025, 0.25, 0.6601], ["Br", "2e", 0.4849, 0.25, 0.3382], ["Br", "2e", 0.7463, 0.25, 0.0023]], "relaxed_in": "r²SCAN+rVV10", "before_relaxation": {"source": "a calculated one from the Alexandria database", "space_group": "P2_1/m", "cell": {"a": 7.252, "b": 4.327, "c": 10.256, "beta": 93.82}, "sites": [["Li", "2e", 0.1049, 0.25, 0.3973], ["Ca", "2e", 0.4196, 0.25, 0.8234], ["Br", "2e", 0.0771, 0.25, 0.6505], ["Br", "2e", 0.4304, 0.25, 0.3259], ["Br", "2e", 0.7299, 0.25, 0.0214]]}}, "notes_on_the_results": {"notes": ["DFT reaches this structure both by itself and after a learned potential has taken the relaxation's first steps. No distortion of lower symmetry was looked for, except any that an order of spins or orbitals brings, so the crystal may be unstable against one.", "Through its 4 Br, Li shares edges with 2 Li, and corners with 2 Li (Li–Br–Li 115°) and 5 Ca. Through its 6 Br, Ca shares edges with 4 Ca, and corners with 5 Li.", "The CaBr₂ in the mixture lies 7 meV per atom below a measured form, which is in space group Pnnm (COD 4031227).", "Learned potentials relaxed some other structures of this formula and put them higher, and DFT didn't calculate them, so one may still be lower.", "No moments survive from a start with parallel spins.", "The band gap is direct, at Γ."], "on_the_method": {"known_error": "On compounds with a large volume per atom in our tests, it missed measured formation enthalpies by 0.06 eV per atom and volumes by 1.7% on average. Its competing phases and elements may have used any of our builds. Put on one zero, their energies agreed within 0.13 meV per atom in nine of ten, but about one magnetic run in fifty ended in another state."}}, "run_times": {"relaxation_and_ground_state": ["The learned potential PET-MAD, first guess at the structure, which DFT may not use (10 atoms): 16 s on 4 vCPUs (AMD EPYC).", "r²SCAN+rVV10 single point, 2 runs (10 atoms, 36 k-points, spin-polarised): 12 to 13 s each on 4 vCPUs (Intel Xeon).", "r²SCAN+rVV10 single point (10 atoms, 144 k-points): 5 s on 16 vCPUs (Intel Xeon).", "r²SCAN+rVV10 relaxation, 2 runs (10 atoms, 36 k-points): 12 s (8 steps) and 18 s (9 steps) on 16 vCPUs (Intel Xeon).", "r²SCAN+rVV10 relaxation (10 atoms, 24 k-points, 5 steps): 12 s on 4 vCPUs (Intel Xeon).", "r²SCAN+rVV10 single point with band energies (10 atoms, 36 k-points, bands at 84 k-points): 9 s on 16 vCPUs (Intel Xeon).", "r²SCAN+rVV10 single point with band energies (10 atoms, 36 k-points, bands at 22 k-points): 11 s on 4 vCPUs (Intel Xeon).", "Together these used 16 vCPU-minutes."]}}